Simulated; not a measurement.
{"formula": "HfMoN2", "space_group": "Pnma", "property": "relaxed structure and formation energy", "method": {"name": "r²SCAN", "program": "dft", "known_error": "On compounds other than oxides and halides in our tests, it missed measured formation enthalpies by 0.06 eV per atom and volumes by 1.6% on average. Its competing phases and elements may have used any of our builds. Put on one zero, their energies agreed within 0.13 meV per atom in nine of ten, but about one magnetic run in fifty ended in another state."}, "notes": ["A learned potential took the relaxation's first steps, and DFT finished it. No distortion of lower symmetry was looked for, except any that an order of spins or orbitals brings, so the crystal may be unstable against one.", "The values with spin–orbit coupling rest on a further run, with no atom moved. All the others leave it out.", "The hull is built from a list of measured and predicted phases of these elements, in the same method. Most of those were relaxed by a learned potential and then loosely by DFT, which in a few left the potential's cell as it was.", "In our tests the cohesive energies of 22 transition metals missed by 0.4 eV per atom on average, and a compound carries its elements' errors in proportion.", "The states at the Fermi level are averaged over about 0.1 eV.", "A label such as N1 counts that element's sites, in the structure's order.", "The formation energy is relative to hcp Hf, bcc Mo and N₂ molecules.", "Our list of phases has no other structure of this formula, so none was compared."], "structure": {"cell": {"a": 5.481, "b": 3.025, "c": 10.459}, "sites": [["Hf", "4c", 0.0896, 0.25, 0.1521], ["Mo", "4c", 0.4297, 0.25, 0.9059], ["N", "4c", 0.1575, 0.25, 0.7564], ["N", "4c", 0.2809, 0.25, 0.5026]], "relaxed_in": "r²SCAN", "before_relaxation": {"source": "a calculated one from the Alexandria database", "space_group": "Pnma", "cell": {"a": 5.486, "b": 3.034, "c": 10.555}, "sites": [["Hf", "4c", 0.0886, 0.25, 0.1511], ["Mo", "4c", 0.4288, 0.25, 0.9048], ["N", "4c", 0.1582, 0.25, 0.7556], ["N", "4c", 0.281, 0.25, 0.5024]]}}, "values": {"formation_energy_eV_per_atom": -1.259, "energy_above_hull_meV_per_atom": 15, "cohesive_energy_eV_per_atom": 6.65, "band_gap_eV": 0.0, "states_at_fermi_level_per_eV_per_atom": 0.25, "unenhanced_sommerfeld_coefficient_mJ_per_K2_per_mol_of_atoms": 0.6, "density_g_per_cm3": 11.59, "volume_Å3_per_atom": 10.84, "magnetic_order": "none", "formation_energy_with_spin_orbit_eV_per_atom": -1.255, "band_gap_with_spin_orbit_eV": 0.0, "states_at_fermi_level_with_spin_orbit_per_eV_per_atom": 0.26, "dimensions_of_bonding": 3, "is_polar": false, "nearest_neighbours_Å": {"Mo–N": 2.11, "Hf–N": 2.24}, "neighbours": {"Hf": "7 N at 2.24 to 2.34 Å, 6 Hf (2 at 3.02, 2 at 3.42 and 2 at 3.66 Å) and 7 Mo at 3.06 to 3.28 Å", "Mo": "5 N (1 at 2.11, 3 at 2.15 and 1 at 2.16 Å), 4 Mo (2 at 2.60 and 2 at 3.02 Å) and 7 Hf at 3.06 to 3.28 Å", "N1": "2 Mo at 2.11 and 2.16 Å and 4 Hf (2 at 2.24 and 2 at 2.32 Å)", "N2": "3 Mo at 2.15 Å and 3 Hf (2 at 2.29 and 1 at 2.34 Å)"}, "lowest_mixture_of_other_formulas": [{"formula": "Hf3N4", "space_group": "Pnma", "share_of_atoms": 0.583, "formation_energy_eV_per_atom": -1.873, "structure_is_from": "the Materials Project"}, {"formula": "Mo5N6", "space_group": "P6_3/mcm", "share_of_atoms": 0.306, "formation_energy_eV_per_atom": -0.595, "structure_is_by_analogy": true}, {"formula": "Mo", "share_of_atoms": 0.111}], "energy_above_that_mixture_meV_per_atom": 15}, "notes_on_the_results": {"notes": ["Through its 7 N, Hf shares faces with 2 Hf, edges with 4 Hf and 7 Mo, and corners with 4 Hf and 3 Mo. Through its 5 N, Mo shares edges with 7 Hf and 2 Mo, and corners with 3 Hf and 4 Mo (Mo–N–Mo 89 to 173°).", "The relaxed crystal is itself among the listed phases, one from Alexandria.", "No lower state came from starting with parallel spins.", "Its electrons could fill whole bands, but these overlap the next by at least 1.06 eV."]}, "run_times": {"relaxation_and_ground_state": ["The learned potential PET-MAD, first guess at the structure, which DFT may not use (16 atoms): 10 s on 4 vCPUs (Intel Xeon).", "r²SCAN single point, 5 runs (16 atoms): from 10 s (180 k-points, light settings) to 52 s (60 k-points, spin-polarised) on 4 vCPUs (Intel Xeon), summing to 2.7 min.", "r²SCAN relaxation (16 atoms, 216 k-points, 8 steps): 47 s on 4 vCPUs (Intel Xeon 6975P-C).", "r²SCAN single point with band energies (16 atoms, 264 k-points, bands at 246 k-points): 31 s on 4 vCPUs (Intel Xeon 6975P-C).", "r²SCAN single point with density of states (16 atoms, 150 k-points, 1,200-point k-mesh for the density of states): 10 s on 16 vCPUs (AMD EPYC).", "r²SCAN+SOC single point with density of states (16 atoms, 150 k-points, 1,200-point k-mesh for the density of states): 56 s on 16 vCPUs (Intel Xeon).", "Together these used 34 vCPU-minutes."]}}